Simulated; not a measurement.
{"formula": "RaRhF6", "space_group": "R-3m", "property": "band gap", "method": {"name": "HSE06, without phonons or spin–orbit coupling", "program": "dft", "known_error": "In our one test on a magnet of a 4d or 5d metal HSE06's gap was about 2 eV wider than the measured one, and in 44 magnetic insulators of 3d metals it missed by 0.7 eV on average."}, "notes": ["Spin–orbit coupling, which is left out, may change this gap.", "An atomic sphere holds only a third to three quarters of a 4d or 5d ion's spin.", "Coordinates of k are in the reciprocal axes of the conventional cell.", "The remaining notes are on the crystal's structure and ground state.", "Nearly all the compounds of Ra from which the hull is built are copies of like elements' compounds, so a missing competing phase is likelier than usual.", "The magnetic orders were compared without spin–orbit coupling, which is strong on Rh, and can change which is lowest.", "r²SCAN can choose the wrong magnetic order, or give one to a crystal that really has none."], "caution": "The crystal's structure or ground state is in some doubt; see the notes after the results.", "values": {"band_gap_eV": 2.23, "gap_type": "direct", "valence_top_at": "zone-boundary point k = (0.5, 0.5, 0)", "conduction_bottom_at": "zone-boundary point k = (0.5, 0.5, 0)", "least_direct_gap_eV": 2.23, "band_gap_with_spin_orbit_eV": null, "sizes_of_the_largest_moments_within_atomic_spheres_μB": {"Rh": 0.62}}, "structure": {"cell": {"a": 7.602, "c": 7.353}, "sites": [["Ra", "3a", 0, 0, 0], ["Rh", "3b", 0, 0, 0.5], ["F", "18h", 0.1159, 0.8841, 0.6581]], "relaxed_in": "r²SCAN", "starting_structure": "a guess, made by putting other elements into another crystal's structure, with its cell estimated from like compounds, by learned potentials and a fit to DFT's volumes"}, "ground_state": {"method": "r²SCAN", "program": "dft", "energy_above_hull_meV_per_atom": 0, "band_gap_eV": 0.42, "band_gap_with_spin_orbit_eV": 0.41, "magnetic_order": "ferromagnetic", "kind_of_order_is_decided_in_this_method": false}, "notes_on_the_results": {"notes": ["Both edges belong to the minority spin.", "HSE06 with spin–orbit coupling isn't set up here for magnets. The change that the coupling makes in r²SCAN would leave a gap of 2.23 eV, but what it does to this partly filled shell there needn't hold in HSE06.", "The remaining notes are on the crystal's structure and ground state.", "The magnetic order is undecided, since the lowest states are too close to rank with confidence.", "A distortion to a lower symmetry strains the crystal by up to 2.2% and shifts atoms by up to 0.02 Å, which is averaged out in the structure that is given."]}, "run_times": {"this_property": ["HSE06 single point with band energies (8 atoms, 75 k-points, bands at 5 k-points, spin-polarised): 52 s on 16 vCPUs (Intel Xeon)."]}}